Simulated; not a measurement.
{"formula": "K3Ca2PaTe6", "space_group": "C2/m", "property": "refractive index and optical absorption", "method": {"name": "r²SCAN with spin–orbit coupling, by independent particles, with the shift that would give HSE06's gap without the coupling, and without excitons, local fields or phonons", "program": "dft", "known_error": "In our tests it missed 15 measured gaps of compounds of Tl, Pb or Bi by 0.4 eV on average, mostly too low, and eight refractive indices were 4% too high."}, "notes": ["Each transition is smeared by 0.1 eV, which limits how well an onset is placed.", "r²SCAN misplaces the f levels of Pa, so the transitions from or to them are unreliable.", "The remaining notes are on the crystal's structure and ground state.", "Few compounds of Pa have been made, so a missing competing phase is likelier than usual.", "The gap in r²SCAN+rVV10 is typically 20 to 30% too narrow, by our tests.", "With spin–orbit coupling a gap in r²SCAN+rVV10 is usually too narrow, so it needn't be nearer the real one than the gap without."], "structure": {"cell": {"a": 7.849, "b": 13.587, "c": 8.475, "beta": 107.96}, "sites": [["K", "2a", 0, 0, 0], ["K", "4g", 0, 0.3279, 0], ["Ca", "4h", 0, 0.1659, 0.5], ["Pa", "2d", 0, 0.5, 0.5], ["Te", "4i", 0.2549, 0, 0.7139], ["Te", "8j", 0.2295, 0.3411, 0.7122]], "relaxed_in": "r²SCAN+rVV10", "starting_structure": "a calculated one from the Alexandria database"}, "values": {"refractive_index_at_long_wavelengths": 2.35, "electronic_permittivity": 5.53, "refractive_index_at_589_nm": 2.65, "refractive_index_at_589_nm_by_polarisation": {"perpendicular to the ab plane": 2.51, "along b": 2.72, "along a": 2.72}, "birefringence_at_long_wavelengths": 0.109, "birefringence_at_589_nm": 0.212, "abbe_number": null, "onset_of_direct_absorption_at_1_per_μm_eV": 2.23, "onset_above_band_gap_eV": 0.17, "onset_of_direct_absorption_at_10_per_μm_eV": 2.55, "direct_absorption_at_589_nm_per_μm": 0, "efficiency_of_an_ideal_solar_cell_0.5_μm_thick_by_direct_absorption_percent": 16.5}, "ground_state": {"method": "r²SCAN+rVV10", "program": "dft", "energy_above_hull_meV_per_atom": 0, "magnetic_order": "none"}, "notes_on_the_results": {"notes": ["Every transition is moved up by 0.89 eV, which without the coupling would make the least direct gap 2.41 eV, as in HSE06. The coupling narrows r²SCAN's least direct gap by 0.30 eV, to 1.22 eV, which the shift makes 2.11 eV. It narrows r²SCAN's band gap by 0.28 eV, and the same change turns the 2.34 eV in HSE06 into 2.06 eV.", "The polarisations' onsets lie close together: their spread, from where one reaches 1 per μm to where all do, is 0.01 eV.", "Up to 9 eV, the mean ε₂, smoothed by 0.1 eV, has peaks of 3.8 at 3.2 eV, 5.8 at 4.5 eV and 7.2 at 6.5 eV.", "The mean index rises by 0.4373 from 656 to 486 nm, for an Abbe number of 3.8, which doesn't count, since the crystal absorbs at or near those wavelengths.", "Sunlight (AM1.5G) offers 13.3 mA/cm² above the band gap of 2.06 eV, of which a film 500 nm thick on a mirror, with no reflection at its front, absorbs 10.2. With only the radiative loss of a perfect absorber with that gap, a film's efficiency would be 16.5%.", "Without the coupling, by the same functional and shift, absorption would reach 1 per μm at 2.49 eV, which is 0.15 eV above its band gap of 2.34 eV; the spread between polarisations would be 0.13 eV; the index at 589 nm would be 2.61; a film's efficiency would be 12.1%."]}, "run_times": {"this_property": ["r²SCAN single point, 2 runs (12 atoms): 24 s (3×3×3 k-mesh) and 56 s (100 k-points) on 4 vCPUs (Intel Xeon).", "r²SCAN single point with band energies (12 atoms, 3×3×3 k-mesh, bands at 81 k-points): 12 s on 16 vCPUs (Intel Xeon).", "r²SCAN single point with band energies (12 atoms, 3×3×3 k-mesh, bands at 28 k-points): 46 s on 4 vCPUs (Intel Xeon).", "HSE06 single point with band energies (12 atoms, 36 k-points, bands at 5 k-points): 2.6 min on 32 vCPUs (Intel Xeon).", "r²SCAN+SOC single point with band energies (12 atoms, 3×3×3 k-mesh, with a search for the band edges over many further k-points): 21 s on 16 vCPUs (Intel Xeon).", "r²SCAN+SOC single point with independent-particle optics (12 atoms, 63 k-points, 504-point k-mesh for the optics, 192 empty bands): 1.8 h on 16 vCPUs (Intel Xeon).", "r²SCAN single point with independent-particle optics (12 atoms, 63 k-points, 504-point k-mesh for the optics, 174 bands): 3.0 min on 16 vCPUs (Intel Xeon).", "r²SCAN single point with independent-particle optics (12 atoms, 36 k-points, 174 bands, k·p interpolation between the k-points): 2.8 min on 4 vCPUs (Intel Xeon).", "Together these used 32 vCPU-hours."]}}